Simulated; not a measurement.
{"formula": "Ba3Zn2Bi4", "space_group": "C2/m", "property": "relaxed structure and formation energy", "method": {"name": "r²SCAN+rVV10", "program": "dft"}, "notes": ["A learned potential took the relaxation's first steps, and DFT finished it. No distortion of lower symmetry was looked for, except any that an order of spins or orbitals brings, so the crystal may be unstable against one.", "The values with spin–orbit coupling rest on a further run, with no atom moved. All the others leave it out.", "The hull is built from a list of measured and predicted phases of these elements, in the same method. Most of those were relaxed by a learned potential and then loosely by DFT, which in a few left the potential's cell as it was.", "Without spin–orbit coupling, which lowers free atoms of Tl, Pb, Bi and Po, the cohesive energy is too high.", "The states at the Fermi level are averaged over about 0.1 eV.", "A label such as Ba1 counts that element's sites, in the structure's order.", "The formation energy is relative to bcc Ba, hcp Zn and rhombohedral Bi.", "Our list of phases has no other structure of this formula, so none was compared."], "structure": {"cell": {"a": 17.906, "b": 4.893, "c": 7.769, "beta": 112.7}, "sites": [["Ba", "2a", 0, 0, 0], ["Ba", "4i", 0.1435, 0, 0.6076], ["Zn", "4i", 0.3346, 0, 0.039], ["Bi", "4i", 0.2069, 0, 0.1734], ["Bi", "4i", 0.4978, 0, 0.3061]], "relaxed_in": "r²SCAN+rVV10", "before_relaxation": {"source": "a calculated one from the Open Quantum Materials Database", "space_group": "C2/m", "cell": {"a": 18.169, "b": 4.945, "c": 7.862, "beta": 112.64}, "sites": [["Ba", "2a", 0, 0, 0], ["Ba", "4i", 0.1422, 0, 0.6106], ["Zn", "4i", 0.3337, 0, 0.0369], ["Bi", "4i", 0.2068, 0, 0.1777], ["Bi", "4i", 0.4973, 0, 0.3049]]}}, "values": {"formation_energy_eV_per_atom": -0.781, "energy_above_hull_meV_per_atom": 20, "cohesive_energy_eV_per_atom": 3.03, "band_gap_eV": 0.0, "states_at_fermi_level_per_eV_per_atom": 0.16, "unenhanced_sommerfeld_coefficient_mJ_per_K2_per_mol_of_atoms": 0.38, "density_g_per_cm3": 7.29, "volume_Å3_per_atom": 34.89, "magnetic_order": "none", "formation_energy_with_spin_orbit_eV_per_atom": -0.776, "band_gap_with_spin_orbit_eV": 0.0, "states_at_fermi_level_with_spin_orbit_per_eV_per_atom": 0.15, "dimensions_of_bonding": 3, "is_polar": false, "nearest_neighbours_Å": {"Zn–Bi": 2.86, "Ba–Bi": 3.42}, "neighbours": {"Ba1": "6 Bi at 3.42 Å and 4 Zn at 3.94 Å", "Ba2": "7 Bi at 3.54 to 3.95 Å and 3 Zn (2 at 3.58 and 1 at 3.75 Å) [1 more Bi at 4.09 Å]", "Zn": "4 Bi (2 at 2.86 and 2 at 2.88 Å), 5 Ba (2 at 3.58, 1 at 3.75 and 2 at 3.94 Å) and 2 Zn at 3.76 Å", "Bi1": "3 Zn (1 at 2.86 and 2 at 2.88 Å) and 4 Ba (1 at 3.42, 2 at 3.54 and 1 at 3.95 Å) [1 more Ba at 4.09 Å]", "Bi2": "1 Zn at 2.86 Å, 1 Bi at 2.98 Å (Zn–Bi–Bi 111°) and 6 Ba (2 at 3.42, 2 at 3.68 and 2 at 3.76 Å)"}, "lowest_mixture_of_other_formulas": [{"formula": "Ba2Bi3", "space_group": "Immm", "share_of_atoms": 0.628, "formation_energy_eV_per_atom": -0.952, "structure_is_from": "the Materials Project"}, {"formula": "BaZn13", "space_group": "Fm-3c", "share_of_atoms": 0.203, "formation_energy_eV_per_atom": -0.219, "structure_is_from": "the Materials Project"}, {"formula": "Ba2ZnBi2", "space_group": "Ibam", "share_of_atoms": 0.169, "formation_energy_eV_per_atom": -0.938, "structure_is_from": "the Materials Project"}], "energy_above_that_mixture_meV_per_atom": 20}, "notes_on_the_results": {"notes": ["The relaxed crystal is itself among the listed phases, one built by analogy with a form of Ba₃Zn₂As₄.", "No moments survive from a start with parallel spins.", "It has no gap, as the valence and conduction bands overlap, by at least 0.36 eV.", "With spin–orbit coupling it has no gap, as the valence and conduction bands overlap by at least 0.42 eV. Without it there is none, as they overlap by at least 0.36 eV. The two overlaps come from different k-points, so a change in them needn't all be the coupling's."], "on_the_method": {"known_error": "On compounds with a large volume per atom in our tests, it missed measured formation enthalpies by 0.06 eV per atom and volumes by 1.7% on average. Its competing phases and elements may have used any of our builds. Put on one zero, their energies agreed within 0.13 meV per atom in nine of ten, but about one magnetic run in fifty ended in another state."}}, "run_times": {"relaxation_and_ground_state": ["The learned potential PET-MAD, first guess at the structure, which DFT may not use (9 atoms): 13 s on 4 vCPUs (AMD EPYC).", "r²SCAN+rVV10 single point (9 atoms, 36 k-points, spin-polarised): 16 s on 4 vCPUs (AMD EPYC).", "r²SCAN+rVV10 single point, 3 runs (9 atoms): from 6 s (135 k-points, light settings) to 12 s (300 k-points) on 16 vCPUs (AMD EPYC), summing to 28 s.", "r²SCAN+rVV10 relaxation (9 atoms, 135 k-points, 8 steps): 23 s on 16 vCPUs (Intel Xeon).", "r²SCAN+rVV10 single point with band energies, 3 runs (9 atoms, 160 k-points): from 11 s (bands at 40 k-points) to 21 s (bands at 204 k-points) on 16 vCPUs (AMD EPYC), summing to 44 s.", "r²SCAN+rVV10 single point with density of states (9 atoms, 72 k-points, 576-point k-mesh for the density of states): 13 s on 16 vCPUs (AMD EPYC).", "r²SCAN+rVV10+SOC single point with density of states (9 atoms, 72 k-points, 576-point k-mesh for the density of states): 44 s on 16 vCPUs (AMD EPYC).", "r²SCAN+rVV10+SOC single point with band energies (9 atoms, 72 k-points, bands at 13 k-points): 16 s on 16 vCPUs (AMD EPYC).", "Together these used 47 vCPU-minutes."]}}